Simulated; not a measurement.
{"formula": "SrFeOsO6", "space_group": "P312", "property": "plasma frequency and Fermi velocity", "method": {"name": "r²SCAN+U (U = 2.5 eV on Fe)", "program": "The DFT code and BoltzTraP2 26.3.1", "known_error": "In our tests on 28 metals, its plasma frequencies missed the measured ones by 13% in the median and were mostly too high, most of all in the magnets Fe and FeSn, at 1.7 and 2.6 times the measured."}, "notes": ["BoltzTraP2 interpolated the bands from 1241 irreducible k-points. The sums over the Fermi surface are at 300 K, without spin–orbit coupling. The plasma frequency is Drude's, unscreened. All electrons are taken to have one mean free path λ, which isn't calculated. Correlations that make electrons heavier are left out.", "These figures depend on the U, and this method can leave a real Mott insulator metallic.", "These are the figures of the magnetic order that is given, and can change much with that order.", "The remaining notes are on the crystal's structure and ground state.", "The magnetic orders were compared without spin–orbit coupling, which is strong on Os, and can change which is lowest.", "r²SCAN+U can choose the wrong magnetic order, or give one to a crystal that really has none."], "caution": "Some of these results are doubtful; see the notes after them.", "values": {"plasma_frequency_eV": 0.48, "rms_fermi_velocity_1e5_m_per_s": 0.76, "resistivity_times_mean_free_path_1e-16_ohm_m2": 174, "lowest_plasma_frequency_eV": 0.46, "highest_plasma_frequency_eV": 0.51, "resistivity_times_mean_free_path_along_best_axis_1e-16_ohm_m2": 152, "resistivity_times_mean_free_path_along_worst_axis_1e-16_ohm_m2": 187, "spin_polarisation_of_current_percent": -100}, "structure": {"cell": {"a": 5.206, "c": 5.274}, "sites": [["Sr", "1a", 0, 0, 0], ["Fe", "1d", "1/3", "2/3", 0.5], ["Os", "1f", "2/3", "1/3", 0.5], ["O", "6l", 0.3902, 0.0176, 0.7012]], "relaxed_in": "r²SCAN+U (U = 2.5 eV on Fe)", "starting_structure": "a calculated one from the Alexandria database"}, "ground_state": {"method": "r²SCAN+U", "program": "dft", "energy_above_hull_meV_per_atom": 41, "magnetic_order": "ferrimagnetic", "kind_of_order_is_decided_in_this_method": false}, "notes_on_the_results": {"notes": ["The plasma frequency is 0.46 eV in the ab plane and 0.51 along c, with a root mean square of 0.48.", "The resistivity times λ is 187 × 10⁻¹⁶ Ω m² in the ab plane and 152 along c, with a harmonic mean of 174.", "The mean plasma frequency is 0.00 eV for the majority spin and 0.48 eV for the minority spin, which add in squares. In these sums the two spins have 0.00 and 0.21 states per eV and atom. With one relaxation time, the current's spin polarisation is 100%, in favour of the minority spin.", "In this method it has few carriers, whose number rests on a slight overlap of the bands, so these figures are only rough.", "The remaining notes are on the crystal's structure and ground state.", "The magnetic order is undecided, since the lowest states are too close to rank with confidence.", "The crystal comes out as a metal with its U, which suits insulators: a U favours moments, and an order of charges or orbitals that would open a gap can be missed."]}, "run_times": {"this_property": ["r²SCAN+U single point with band energies, 6 runs (9 atoms, 720 k-points, spin-polarised): from 26 s (bands at 179 k-points) to 45 s (bands at 533 k-points) on 16 vCPUs (AMD EPYC), summing to 3.4 min.", "BoltzTraP2, band interpolation and Boltzmann transport, 3 runs (9 atoms, 4 bands): from 4 s (179 irreducible k-points) to 10 s (1,241 irreducible k-points) on 4 vCPUs (Intel Xeon), summing to 18 s.", "Together these used 55 vCPU-minutes."]}}